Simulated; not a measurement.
{"what": "The passage of one Mn atom through monolayer 1H-WSe₂ with one W vacancy.", "series": ["Metals through monolayer 1H-WSe₂ with one W vacancy (the metal changes)", "Mn through openings in monolayer 1H-WSe₂ (the opening changes)", "Mn through sheets with one metal vacancy (the sheet changes)"], "method": "Plane-wave PAW DFT in our DFT code, with a smooth cutoff about 480 eV, Gaussian smearing of 0.01 eV, a dipole correction and a search for lower electronic states at each minimum and top. Structures, and every value that names no other method, are from r²SCAN+rVV10 on Γ alone, at its own lattice constant. The values of HSE06+rVV10, rev-vdW-DF2, RPBE are single points at those structures, and not their own minima or saddles. HSE06's rVV10 has our DFT code's own fitted damping. RPBE has no dispersion. Each value under energies includes the change that r²SCAN+rVV10 gave on a Γ-centred 3×3 k-mesh. The periodic cell is neutral, with one guest, and the sheet free-standing, with no substrate, metal film or field. Energies are static, with no zero-point or thermal terms, and with collinear spin and no spin–orbit coupling.", "search": "The learned potential PET-MAD-S 1.6 proposed the structures: it dropped the atom on up to ten spots of each face (or of one, where they're alike) and put it at 16 random places in the sheet, all within 2.5 Å of the defect's middle. The minima and tops given here were then relaxed in r²SCAN+rVV10, with every atom free and the cell fixed, the tops by a climbing elastic band. The atom was also dropped into the widest channel in r²SCAN+rVV10 itself. The path is the lowest over all those hops, which may be joined through copies by symmetry. Hops that looked far lower than the highest weren't climbed. No path was tried on which the atom stays behind in place of one of the sheet's, so a lower route may exist.", "lab_check": "The barriers are unchecked, as we found no measured one for a metal's passage through a known opening. Against related measurements, mostly on supported sheets or bulk crystals, r²SCAN+rVV10 missed two of our marks. Taking a top under the free atom's energy plus 0.3 eV as passable, it gave 4 of 5 reported outcomes (3 of them inferred with DFT's help), but not the only one that was blocked, Au at bilayer silica. For K on graphene it gave a binding 46% (0.46 eV) stronger, and a height just over 7% lower, than those on graphite, against marks of 25% and 7%. It met our marks on 6 bond lengths in graphene's holes (1.2% off on average; 4 are EXAFS fits of N-doped carbon powders) and on adatoms' sites and magnetism (5 of 6 right, but not Co's site).", "known_errors": "The search can miss a lower path or minimum. A second one, with other random starts and twice the effort, moved 5 of 58 random cases' barriers by over 0.1 eV: one down by 0.4 eV (53%), and four up by 8 to 14%. Another learned potential led DFT to a barrier over 0.1 eV lower in 2 of 27 (by 4 to 5%), and to such a deeper minimum in 1 of 28 (by 7% of its binding). Cells about twice as large moved 10 barriers by 0.05 eV on average (1.5% of their mean, but 45% of the smallest), and their binding energies by up to 7%, though the cases that depend most on the k-mesh weren't among them. In 4 cases VASP, on the same structures, differed by up to 0.02 eV in the barrier (at most 8%) and up to 0.13 eV in the binding energy (29% of that one).", "definitions": "A minimum counts if the guest has pulled none of the sheet's atoms from its place and lies within 3.3 Å of the defect's axis, or else only where no other was found. A landing is the lowest such one that an atom dropped from that side relaxed into, which can lie within the sheet, or at which the proposed paths stopped at over 2.2 Å from the middle on that side, if the way from there has the same top. A barrier is the path's top over that landing, so it leaves out the energy to get away again afterwards. The binding energy is the free atom's and the empty sheet's, less that of the deepest minimum that counts, which needn't lie on the path. A height is over the sheet's middle plane, as that lies about the atom. The solid metal is Mn started in its antiferromagnetic γ form, which in r²SCAN+rVV10 slides to bcc.", "empty_sheet": {"cell": "W26Se54", "unstrained_lattice_constant_A": 3.299, "faces_are_alike": false, "widest_straight_channel_radius_to_the_nuclei_A": 1.87, "cell_moment_muB": {"r²SCAN+rVV10": 0.0, "HSE06+rVV10": 0.0, "rev-vdW-DF2": 0.0, "RPBE": 0.0}, "highest_filled_and_lowest_empty_level_from_the_upper_vacuum_eV": {"r²SCAN+rVV10": [-5.15, -4.73], "HSE06+rVV10": [-5.41, -4.64]}, "about": "This is the lowest form that was found from starts near the plain cut. One whose atoms have hopped to other sites could be lower.", "largest_move_as_the_opening_relaxed_A": 0.28}, "free_atom_moment_muB": {"r²SCAN+rVV10": 5.0, "HSE06+rVV10": 5.0, "rev-vdW-DF2": 5.0, "RPBE": 5.0}, "outcome": "A negative barrier means that those single points put the top's structure under the landing's, so that they show no barrier at that structure. In r²SCAN+rVV10 the opening holds the atom 7.0 eV more tightly than the perfect sheet does, so getting away costs more than passing.", "energies": {"barrier_from_above_eV": {"r²SCAN+rVV10": -0.01, "HSE06+rVV10": 0.05, "rev-vdW-DF2": -0.15, "RPBE": -0.13}, "barrier_from_below_eV": {"r²SCAN+rVV10": -0.01, "HSE06+rVV10": 0.04, "rev-vdW-DF2": -0.14, "RPBE": -0.12}, "binding_energy_eV": {"r²SCAN+rVV10": 7.52, "HSE06+rVV10": 6.92, "rev-vdW-DF2": 7.95, "RPBE": 7.12}, "top_over_the_free_atom_eV": {"r²SCAN+rVV10": -7.37, "HSE06+rVV10": -6.91, "rev-vdW-DF2": -7.73, "RPBE": -6.93}, "top_over_the_deepest_minimum_eV": {"r²SCAN+rVV10": 0.15, "HSE06+rVV10": 0.01, "rev-vdW-DF2": 0.22, "RPBE": 0.18}, "deepest_minimum_over_the_solid_metal_eV": {"r²SCAN+rVV10": -4.07}, "top_over_the_solid_metal_eV": {"r²SCAN+rVV10": -3.91}, "deepest_minimum_over_an_adatom_on_the_perfect_sheet_eV": {"r²SCAN+rVV10": -7.01, "HSE06+rVV10": -6.65, "rev-vdW-DF2": -7.59, "RPBE": -7.2}, "top_over_an_adatom_on_the_perfect_sheet_eV": {"r²SCAN+rVV10": -6.86, "HSE06+rVV10": -6.64, "rev-vdW-DF2": -7.37, "RPBE": -7.02}}, "agreement": {"barrier_from_above": "The 4 functionals span 0.20 eV, and differ in sign.", "binding_energy": "The 4 functionals span 1.03 eV (14% of r²SCAN+rVV10's value), and agree on the sign.", "top_over_the_free_atom": "The 4 functionals span 0.82 eV (11% of r²SCAN+rVV10's value), and agree on the sign."}, "landing_from_above": {"height_A": 0.06, "nearest_neighbours_A": {"Se": [2.44, 2.44, 2.46, 2.46, 2.56, 2.78], "W": [3.2, 3.2]}, "guest_hirshfeld_moment_muB": 2.92, "guest_bader_charge_e": 0.99, "largest_move_of_a_sheet_atom_A": 0.28, "cell_moment_muB": {"r²SCAN+rVV10": 1.0, "HSE06+rVV10": 1.0, "rev-vdW-DF2": 1.0, "RPBE": 1.0}, "highest_filled_and_lowest_empty_level_from_the_upper_vacuum_eV": {"r²SCAN+rVV10": [-4.72, -4.39], "HSE06+rVV10": [-5.14, -4.27]}}, "landing_from_below": {"height_A": -0.07, "nearest_neighbours_A": {"Se": [2.43, 2.43, 2.46, 2.46, 2.54], "W": [3.2, 3.2]}, "guest_hirshfeld_moment_muB": 2.89, "guest_bader_charge_e": 0.98, "largest_move_of_a_sheet_atom_A": 0.19, "cell_moment_muB": {"r²SCAN+rVV10": 1.0, "HSE06+rVV10": 1.0, "rev-vdW-DF2": 1.0, "RPBE": 1.0}, "highest_filled_and_lowest_empty_level_from_the_upper_vacuum_eV": {"r²SCAN+rVV10": [-4.75, -4.41], "HSE06+rVV10": [-5.16, -4.29]}}, "deepest_minimum": {"height_A": -0.0, "nearest_neighbours_A": {"Se": [2.42, 2.42, 2.46, 2.46, 2.46, 2.46]}, "guest_hirshfeld_moment_muB": 2.28, "guest_bader_charge_e": 0.93, "largest_move_of_a_sheet_atom_A": 0.4, "cell_moment_muB": {"r²SCAN+rVV10": 1.0, "HSE06+rVV10": 1.0, "rev-vdW-DF2": 1.0, "RPBE": 1.0}, "highest_filled_and_lowest_empty_level_from_the_upper_vacuum_eV": {"r²SCAN+rVV10": [-4.78, -4.41], "HSE06+rVV10": [-5.05, -4.3]}}, "top_of_the_path": {"height_A": 0.06, "nearest_neighbours_A": {"Se": [2.42, 2.44, 2.46, 2.46, 2.47, 2.72]}, "guest_hirshfeld_moment_muB": 2.71, "guest_bader_charge_e": 0.97, "largest_move_of_a_sheet_atom_A": 0.31, "cell_moment_muB": {"r²SCAN+rVV10": 1.0, "HSE06+rVV10": 1.0, "rev-vdW-DF2": 1.0, "RPBE": 1.0}, "highest_filled_and_lowest_empty_level_from_the_upper_vacuum_eV": {"r²SCAN+rVV10": [-4.62, -4.41], "HSE06+rVV10": [-5.02, -4.27]}, "energy_of_bending_the_sheet_alone_eV": 0.23}, "path": {"about": "From above to below, in r²SCAN+rVV10, without the finer mesh. Energies count from the landing from above, and the images' include the smearing's entropy.", "steps": [{"minimum_eV": 0.0, "height_A": 0.06, "nearest_neighbours_A": {"Se": [2.44, 2.44, 2.46, 2.46, 2.56, 2.78], "W": [3.2, 3.2]}}, {"hop": "climbed", "top_eV": 0.01, "images_height_A": [0.06, -0.03, 0.06, -0.0, -0.07], "images_eV": [0.0, 0.0, 0.01, -0.13, 0.0], "images_cell_moment_muB": [1.0, 1.0, 1.0, 1.0, 1.0], "its_dips_relaxed": [{"minimum_eV": -0.14, "height_A": 0.0, "nearest_neighbours_A": {"Se": [2.42, 2.42, 2.46, 2.46, 2.46, 2.46]}}]}, {"minimum_eV": 0.0, "height_A": -0.07, "nearest_neighbours_A": {"Se": [2.43, 2.43, 2.46, 2.46, 2.54], "W": [3.2, 3.2]}}], "crosses_this_far_from_the_axis_A": 0.1}, "structures": {"about": "Cartesian positions in Å, from r²SCAN+rVV10, of the guest and of 24 of the sheet's atoms about its way.", "cell": [[14.846, 8.572, 0.0], [-14.846, 8.572, 0.0], [0.0, 0.0, 17.0]], "empty": ["W 3.34 -0.06 0.00", "Se -3.28 1.87 1.69", "Se -3.23 1.89 -1.60", "Se 1.62 -0.92 1.52", "Se 1.77 -1.02 -1.77", "W -1.61 2.90 0.11", "Se 0.00 2.09 1.87", "Se 0.00 1.78 -1.42", "Se -1.64 4.77 -1.61", "W 1.61 2.90 0.11", "Se 3.28 1.87 1.69", "Se 3.23 1.90 -1.60", "Se 1.64 4.77 -1.61", "W -1.73 -2.85 -0.11", "Se 0.00 -3.72 1.54", "Se 0.00 -3.79 -1.74", "W 1.73 -2.85 -0.12", "Se 3.31 -3.81 1.62", "Se -3.31 -3.81 1.62", "Se -4.99 -0.98 1.66", "Se -4.99 -0.96 -1.69", "W -3.34 -0.06 0.00", "Se -1.63 -0.92 1.52", "Se -1.76 -1.02 -1.76"], "landing_from_above": ["Mn -0.14 0.08 0.06", "W 3.34 -0.02 -0.03", "Se -3.31 1.91 1.68", "Se -3.30 1.90 -1.64", "Se 1.64 -0.94 1.58", "Se 1.72 -0.99 -1.72", "W -1.66 2.90 0.02", "Se -0.01 1.91 1.66", "Se -0.01 1.88 -1.61", "Se -1.65 4.77 -1.66", "W 1.65 2.89 0.00", "Se 3.29 1.88 1.65", "Se 3.29 1.90 -1.67", "Se 1.64 4.78 -1.67", "W -1.68 -2.88 0.00", "Se 0.01 -3.79 1.65", "Se 0.00 -3.80 -1.67", "W 1.69 -2.88 -0.03", "Se 3.31 -3.82 1.66", "Se -3.31 -3.81 1.68", "Se -4.97 -0.96 1.69", "Se -4.96 -0.96 -1.67", "W -3.34 -0.01 0.02", "Se -1.66 -0.95 1.66", "Se -1.63 -0.94 -1.61"], "landing_from_below": ["Mn 0.00 -0.16 -0.06", "W 3.33 -0.02 0.00", "Se -3.29 1.90 1.67", "Se -3.27 1.91 -1.65", "Se 1.62 -0.94 1.60", "Se 1.65 -0.96 -1.66", "W -1.65 2.90 0.03", "Se 0.00 1.99 1.72", "Se 0.00 1.88 -1.58", "Se -1.65 4.78 -1.66", "W 1.65 2.90 0.03", "Se 3.29 1.90 1.67", "Se 3.28 1.91 -1.65", "Se 1.65 4.78 -1.66", "W -1.67 -2.89 -0.02", "Se 0.00 -3.81 1.64", "Se 0.00 -3.82 -1.68", "W 1.67 -2.89 -0.02", "Se 3.31 -3.81 1.66", "Se -3.31 -3.82 1.66", "Se -4.96 -0.97 1.67", "Se -4.96 -0.96 -1.68", "W -3.33 -0.02 0.00", "Se -1.62 -0.94 1.60", "Se -1.65 -0.97 -1.66"], "deepest_minimum": ["Mn 0.10 -0.06 0.00", "W 3.35 -0.02 0.00", "Se -3.34 1.93 1.69", "Se -3.34 1.93 -1.69", "Se 1.66 -0.96 1.62", "Se 1.66 -0.96 -1.62", "W -1.74 2.88 0.00", "Se -0.03 1.82 1.58", "Se -0.03 1.82 -1.58", "Se -1.65 4.76 -1.68", "W 1.65 2.87 0.00", "Se 3.29 1.90 1.66", "Se 3.29 1.90 -1.66", "Se 1.64 4.75 -1.68", "W -1.66 -2.86 0.00", "Se 0.00 -3.80 1.66", "Se 0.00 -3.80 -1.66", "W 1.69 -2.89 0.00", "Se 3.32 -3.83 1.68", "Se -3.30 -3.79 1.68", "Se -4.95 -0.95 1.68", "Se -4.95 -0.95 -1.68", "W -3.36 0.07 0.00", "Se -1.59 -0.89 1.58", "Se -1.59 -0.89 -1.58"], "top_of_the_path": ["Mn -0.09 0.03 0.06", "W 3.34 0.00 -0.02", "Se -3.31 1.91 1.68", "Se -3.29 1.90 -1.65", "Se 1.61 -0.92 1.57", "Se 1.70 -0.99 -1.72", "W -1.66 2.89 0.02", "Se 0.00 1.89 1.64", "Se 0.01 1.86 -1.58", "Se -1.64 4.76 -1.66", "W 1.67 2.89 0.00", "Se 3.30 1.90 1.66", "Se 3.30 1.91 -1.67", "Se 1.65 4.78 -1.67", "W -1.69 -2.88 -0.01", "Se 0.01 -3.79 1.64", "Se 0.00 -3.80 -1.67", "W 1.68 -2.88 -0.03", "Se 3.31 -3.81 1.66", "Se -3.31 -3.82 1.68", "Se -4.97 -0.96 1.68", "Se -4.96 -0.96 -1.67", "W -3.33 0.00 0.01", "Se -1.65 -0.95 1.64", "Se -1.63 -0.95 -1.60"]}, "run_times": ["relaxation with r²SCAN+rVV10 in our DFT code (3 atoms): 8 s on 8 vCPUs (AMD EPYC).", "starting structures, relaxed by the learned potential PET-MAD-S 1.6 (80 atoms): 45 s on 4 vCPUs (AMD EPYC).", "r²SCAN+rVV10 relaxations in our DFT code, with searches for lower electronic states, 27 runs (80 to 81 atoms): 159 to 1,409 s each on 16 vCPUs (AMD EPYC, Intel Xeon).", "a search for resting places and paths, by the learned potential PET-MAD-S 1.6 (81 atoms): 228 s on 8 vCPUs (AMD EPYC).", "r²SCAN+rVV10 climbing elastic band in our DFT code, with a search for lower electronic states at its top (81 atoms): 3,067 s on 16 vCPUs (AMD EPYC).", "single points in our DFT code, with searches for lower electronic states, by r²SCAN+rVV10, rev-vdW-DF2, RPBE, 6 runs (1 to 81 atoms): 38 to 1,261 s each on 16 vCPUs (AMD EPYC, Intel Xeon).", "HSE06+rVV10 single point in our DFT code, started from r²SCAN+rVV10's, with searches for lower electronic states, 6 runs (1 to 81 atoms): 14 to 52 s each on one H200.", "single points in our DFT code, with searches for lower electronic states, by r²SCAN+rVV10 (80 atoms): 638 s on 16 vCPUs (AMD EPYC).", "r²SCAN+rVV10 relaxation of the solid metal in our DFT code (2 atoms): 13 s on 8 vCPUs (AMD EPYC)."]}